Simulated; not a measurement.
{"formula": "Na2CN2", "space_group": "C2/m", "property": "surface energy and band edges", "of": {"face": "(0 1 0)", "termination": "Na2CN2, with Na2CN2 at 2.48 Å beneath it as cut"}, "method": {"name": "r²SCAN on a slab, with HSE06 for the band edges that are marked so", "program": "our DFT code", "known_error": "In our tests on ten faces, ionisation energies were on average 0.4 eV off in HSE06 and 0.8 in r²SCAN, and up to 1.1 and 1.7 too low (MgO), and seven faces' affinities 0.3 and 0.4 eV off on average, and up to 0.9 and 1.2; the surface energy is untested."}, "notes": ["The band edges are the crystal's own, and leave out the face's states in the gap.", "The cut breaks 15.5 Na–N (2.51 Å) bonds per nm², for the two new faces together.", "The slab is bare and stoichiometric. A learned potential (PET-OMat) chose its cut and starting positions, from which r²SCAN relaxed it, with its middle held. A reconstruction may have been missed.", "The remaining notes are on the crystal's structure and ground state.", "The gap in r²SCAN is typically 20 to 30% too narrow, by our tests."], "caution": "Some of these results are doubtful; see the notes after them.", "structure": {"cell": {"a": 5.016, "b": 4.953, "c": 5.439, "beta": 108.99}, "sites": [["Na", "4i", 0.3224, 0, 0.693], ["C", "2a", 0, 0, 0], ["N", "4i", 0.1625, 0, 0.2259]], "relaxed_in": "r²SCAN", "starting_structure": "a calculated one from the Materials Project", "slab": {"atoms": 45, "thickness_A": 22.3, "surface_cell": {"a": 5.02, "b": 5.44, "gamma": 71.0}}}, "values": {"surface_energy_J_per_m2": 0.35, "ionisation_energy_eV": 4.55, "electron_affinity_eV": 0.8, "ionisation_energy_hse06_eV": 5.08, "electron_affinity_hse06_eV": 0.56, "gap_at_face_eV": 3.51, "empty_surface_states_below_conduction_bottom_eV": 0.24, "tensile_surface_stress_averaged_over_directions_N_per_m": 0.7, "outer_atoms_move_out_from_slab_middle_A": {"Na": -0.03, "C": 0.02, "N": 0.0}}, "ground_state": {"method": "r²SCAN", "program": "our DFT code", "energy_above_hull_meV_per_atom": 0, "magnetic_order": "none"}, "notes_on_the_results": {"notes": ["The lowest of the face's empty states lies only 1.03 eV under the vacuum level, and so may reach well outside the face.", "The remaining notes are on the crystal's structure and ground state.", "Only estimates put some other structures of this formula higher, so one may still be lower. They rest partly on a stored DFT result in ABINIT's r²SCAN, shifted by a fit to the scale of our DFT code's r²SCAN, and partly on a structure that a learned potential relaxed, and DFT didn't."]}, "run_times": {"this_property": ["The learned potential PET-OMat, first guess at the structure, which DFT may not use (5 atoms): 7 s on 4 vCPUs (Intel Xeon).", "The learned potential PET-OMat, screening and relaxations of candidate slabs, 3 runs (at most 128 atoms): from 28 s (1 face) to 2.8 min (13 faces) on 16 vCPUs (Intel Xeon), summing to 4.1 min.", "Our DFT code, r²SCAN relaxation in a fixed cell, 6 runs (cell with vacuum): from 7 s (20 atoms, 25 k-points, 2 steps) to 13 s (45 atoms, 16 k-points, 2 steps) on 16 vCPUs (AMD EPYC), summing to 62 s.", "Our DFT code, r²SCAN single point, 3 runs (cell with vacuum): from 7 s (30 atoms, 25 k-points) to 11 s (45 atoms, 25 k-points) on 16 vCPUs (AMD EPYC), summing to 28 s.", "Our DFT code, r²SCAN single point, 9 runs: from 6 s (5 atoms, 250 k-points) to 19 s (30 atoms, 9 k-points, cell with vacuum) on 4 vCPUs (AMD EPYC), summing to 1.8 min.", "Our DFT code, r²SCAN single point with band energies, 3 runs (cell with vacuum): from 8 s (20 atoms, 36 k-points, bands at 43 k-points) to 26 s (45 atoms, 25 k-points, bands at 24 k-points) on 16 vCPUs (AMD EPYC), summing to 57 s.", "Our DFT code, r²SCAN single point with band energies, 2 runs (5 atoms, bands at 1 k-point): 5 s (96 k-points) and 5 s (147 k-points) on 4 vCPUs (AMD EPYC).", "Our DFT code, HSE06 single point with band energies (5 atoms, 96 k-points, bands at 2 k-points): 7 s on 16 vCPUs (AMD EPYC).", "Our DFT code, HSE06 single point, 3 runs (cell with vacuum): from 12 s (15 atoms, 16 k-points) to 22 s (30 atoms, 9 k-points) on 16 vCPUs (AMD EPYC), summing to 52 s.", "Together these used 2.2 vCPU-hours.", "These runs were for 3 cuts of its faces together."]}}